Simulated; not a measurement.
{"formula": "AgIn2", "space_group": "Fm-3m", "property": "relaxed structure and formation energy", "method": {"name": "r²SCAN", "program": "dft", "known_error": "On alloys and other crystals with few anions or none in our tests, it missed measured formation enthalpies by 0.05 eV per atom and volumes by 1.5% on average. Its competing phases and elements may have used any of our builds. Put on one zero, their energies agreed within 0.13 meV per atom in nine of ten, but about one magnetic run in fifty ended in another state."}, "notes": ["A learned potential took the relaxation's first steps, and DFT finished it. No distortion of lower symmetry was looked for, except any that an order of spins or orbitals brings, so the crystal may be unstable against one.", "The hull is built from a list of measured and predicted phases of these elements, in the same method. Most of those were relaxed by a learned potential and then loosely by DFT, which in a few left the potential's cell as it was.", "In our tests the cohesive energies of 22 transition metals missed by 0.4 eV per atom on average, and a compound carries its elements' errors in proportion.", "The states at the Fermi level are averaged over about 0.1 eV.", "The formation energy is relative to fcc Ag and tetragonal In."], "values": {"formation_energy_eV_per_atom": -0.066, "energy_above_hull_meV_per_atom": 0, "cohesive_energy_eV_per_atom": 2.62, "band_gap_eV": 0.0, "states_at_fermi_level_per_eV_per_atom": 0.34, "unenhanced_sommerfeld_coefficient_mJ_per_K2_per_mol_of_atoms": 0.81, "density_g_per_cm3": 7.74, "volume_Å3_per_atom": 24.14, "magnetic_order": "none", "dimensions_of_bonding": 3, "is_polar": false, "nearest_neighbours_Å": {"Ag–In": 2.86}, "neighbours": {"Ag": "8 In at 2.86 Å [cube]", "In": "4 Ag at 2.86 Å and 6 In at 3.31 Å"}, "lowest_mixture_of_other_formulas": [{"formula": "AgIn3", "space_group": "Pm-3m", "share_of_atoms": 0.754, "formation_energy_eV_per_atom": -0.043, "structure_is_by_analogy": true}, {"formula": "Ag10In7", "space_group": "C2/m", "share_of_atoms": 0.246, "formation_energy_eV_per_atom": -0.057, "structure_is_by_analogy": true}], "energy_above_that_mixture_meV_per_atom": -20}, "measured": ["Measured on AgIn2 (C16, I4/mcm): band gap 0 eV (a metal, no gap).", "Measured on In2Ag (I4/mcm): volume 22.17 Å³/atom (diffraction)."], "structure": {"cell": {"a": 6.616}, "sites": [["Ag", "4a", 0, 0, 0], ["In", "8c", 0.25, 0.25, 0.25]], "relaxed_in": "r²SCAN", "before_relaxation": {"source": "a calculated one from the Alexandria database", "space_group": "Fm-3m", "cell": {"a": 6.717}, "sites": [["Ag", "4a", 0, 0, 0], ["In", "8c", 0.25, 0.25, 0.25]]}}, "notes_on_the_results": {"notes": ["Another structure of this formula, a measured one (COD 1509415) in space group I4/mcm, lies 19 meV per atom above the crystal.", "The relaxed crystal is itself among the listed phases, one built by analogy with a form of AuIn₂.", "No lower state came from starting with parallel spins."]}, "run_times": {"relaxation_and_ground_state": ["The learned potential PET-MAD, first guess at the structure, which DFT may not use (3 atoms): 11 s on 4 vCPUs (Intel Xeon).", "r²SCAN single point, 4 runs (3 atoms): from 4 s (5×5×5 k-mesh, spin-polarised) to 6 s (432 k-points, spin-polarised, light settings) on 4 vCPUs (Intel Xeon), summing to 19 s.", "r²SCAN relaxation, 2 runs (3 atoms): 6 s (8×8×8 k-mesh, 2 steps) and 14 s (14×14×14 k-mesh, 5 steps) on 4 vCPUs (Intel Xeon).", "r²SCAN single point with band energies (3 atoms, 9×9×9 k-mesh, bands at 108 k-points): 8 s on 4 vCPUs (Intel Xeon).", "Together these used 3.9 vCPU-minutes."]}}